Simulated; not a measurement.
{"formula": "CoIrZn", "space_group": "I4mm", "property": "magnetocrystalline anisotropy and orbital moments", "method": {"name": "r²SCAN with spin–orbit coupling, in the projected form, by second variation, summed by tetrahedra", "program": "dft", "known_error": "On 20 ferromagnetic metals in our tests, given their measured structures and orders, it had the measured easy direction for 16 and the anisotropy constant within a factor of two for 10, but another order can reverse its sign. r²SCAN has no unique form for spins that can tilt. On 60 random magnets with small cells, in the DFT code but with smearing, older PAW data and coarser k-meshes, the spin–orbit part in its multicollinear form, which we trust less, differed from the projected form's by a median of 21%, and had the other sign for 6. In the projected form, second variation came within 10% of self-consistent runs for 56 of the 58 of those that had both."}, "notes": ["The anisotropy field is 2K/M, the magnetic hardness is √(K/μ₀M²), and the bound on the energy product is for a coercivity as large as that field.", "With so heavy an element, second variation can be a third off a self-consistent result.", "The anisotropy is for 0 K, and includes the dipolar energy. We haven't tested the orbital moments against measurements.", "The remaining notes are on the crystal's structure and ground state.", "r²SCAN puts the magnetic metals Cr, Fe and Co too low in energy beside many of their compounds, so one that has been made can seem unstable, most of all where that element is among its competing phases.", "r²SCAN can give a metal moments that are too large, or that the real one lacks, and can choose the wrong order."], "structure": {"cell": {"a": 2.834, "c": 9.575}, "sites": [["Co", "2a", 0, 0, 0], ["Ir", "2a", 0, 0, 0.3392], ["Zn", "2a", 0, 0, 0.6614]], "relaxed_in": "r²SCAN", "starting_structure": "a calculated one from the Alexandria database"}, "values": {"anisotropy_constant_MJ_per_m3": 20.5, "anisotropy_energy_meV_per_magnetic_atom": 4.9, "easy_axis": "c", "direction_is_clear_of_the_k_point_error": true, "anisotropy_field_T": 71, "magnetic_hardness_parameter": 6.95, "bound_on_the_energy_product_kJ_per_m3": 106, "spin_magnetisation_T": 0.73, "orbital_moments_μB": {"spins along c": {"Co": 0.052, "Ir": 0.11}, "spins along a": {"Co": 0.055, "Ir": 0.112}}}, "ground_state": {"method": "r²SCAN", "program": "dft", "energy_above_hull_meV_per_atom": 101, "magnetic_order": "ferromagnetic"}, "notes_on_the_results": {"notes": ["Spin–orbit coupling is added to the collinear state by second variation. In r²SCAN the spin moments within atomic spheres are Co 1.95, Ir 0.59, Zn −0.04 μB. The magnetic atoms are taken to be those of Co.", "The easy axis is c. Spins at right angles to it, along a, cost 4.92 meV per magnetic atom more, so K = 20.49 MJ/m³, to within about 0.54 from the k-points and how they are summed.", "In meV per magnetic atom, the energy along a less that along c is made of +4.91 from spin–orbit coupling in second variation with smearing, +0.02 from removing the smearing and −0.02 from the dipolar fields between the atoms (without a sample's shape). Half the change in each element's spin–orbit energy is Co −0.04, Ir +4.41, Zn +0.03. That splits what two elements cause together equally between them, and would add up to the first part if second order were exact.", "Orbital moments are means over a site's atoms, projected on orthogonalised (Löwdin) atomic orbitals, in second variation, and positive where parallel to the atom's spin.", "The dipolar part is summed over the spin density of the run without spin–orbit coupling. It leaves out each atom's field on itself, taking an atom to be all the points that lie nearest to it.", "In its projected form, r²SCAN sees the spin density only along the direction that is being tested, so a tilt of the spins away from that direction has no exchange field.", "The finest k-mesh has 9,000 points. The directions' energies are summed on it by tetrahedra, which have no smearing but converge more slowly with the k-mesh. The density, the spin and orbital moments and the elements' shares have a Gaussian smearing of 0.1 eV. The PAW data and the cutoff, of 627 eV, are the defaults of the DFT code."]}, "run_times": {"this_property": ["r²SCAN single point (3 atoms, 1,125 k-points, spin-polarised): 14 s on 4 vCPUs (Intel Xeon).", "NumPy and SciPy, dipolar sum over the spin density: 1 s on 4 vCPUs (Intel Xeon).", "r²SCAN single point with force-theorem magnetic anisotropy, continued from the converged state (3 atoms, 1,125 k-points, 9,000-point k-mesh for the non-self-consistent bands, spin-polarised): 76 s on 4 vCPUs (Intel Xeon).", "Together these used 6.1 vCPU-minutes."]}}